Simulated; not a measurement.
{"formula": "CaV1.5Al0.5O4", "space_group": "P2_1/c", "property": "random alloy", "of": {"alloy": "Ca(V1-xAlx)2O4", "x": 0.25}, "method": {"name": "r²SCAN+U (U = 1 eV on V) on a special quasirandom cell of 56 atoms, at 0 K and without the entropy of mixing; the gap is HSE06's without spin–orbit coupling, from that cell's highest filled level to its lowest empty one", "program": "The DFT code, and icet 4.0 for the arrangement", "known_error": "In our tests on seven magnetic oxides of Ti or V, HSE06's gap was 0.9 to 2.2 eV wider than the measured one."}, "notes": ["The gap is that of one small arrangement, whose outermost levels may lie on a few atoms, so it can differ in a larger cell.", "r²SCAN+U can choose the wrong magnetic order for an end member, or give one to a crystal that really has none.", "The cell holds only 4 Al atoms, so it is a rough stand-in for a random alloy.", "The distances are means over each shared site's 6 nearest atoms.", "Al is spread evenly over 2 kinds of site, though real atoms may prefer one.", "The formation energy is relative to fcc Ca, fcc Al, V's fitted energy and O₂'s fitted energy."], "structure": {"cell": {"a": 2.997, "b": 10.553, "c": 9.12, "beta": 90.6}, "sites": [["Ca", "4e", 0.2418, 0.1535, 0.2455], [{"V": 0.75, "Al": 0.25}, "4e", 0.25, 0.112, 0.5672], [{"V": 0.75, "Al": 0.25}, "4e", 0.2514, 0.6043, 0.58], ["O", "4e", 0.2316, 0.2178, 0.9782], ["O", "4e", 0.2509, 0.5724, 0.0786], ["O", "4e", 0.2587, 0.5233, 0.3831], ["O", "4e", 0.2628, 0.6605, 0.7907]], "relaxed_in": "r²SCAN+U", "starting_structure": "one between the relaxed CaV2O4 and CaAl2O4, both begun in the structure of CaV2O4, which is a measured one from the Crystallography Open Database"}, "values": {"band_gap_eV": 2.66, "mixing_energy_meV_per_atom": 8.7, "interaction_parameter_eV_per_shared_site": 0.162, "formation_energy_eV_per_atom": -2.944, "net_spin_moment_μB_per_atom": null, "mean_sizes_of_spin_moments_in_atomic_spheres_μB": {"V": 1.5}, "density_g_per_cm3": 4.47, "volume_Å3_per_atom": 10.3, "volume_above_vegards_law_percent": 0.1, "mean_nearest_neighbour_distances_Å": {"V–O": 2.04, "Al–O": 1.95}}, "ground_state": {"method": "r²SCAN+U", "program": "dft", "energy_above_hull_meV_per_atom": 16}, "notes_on_the_results": {"notes": ["Among measured and predicted phases the hull is of CaV2O4 (P2_1/c) and CaAl2O4 (P2_1/m), and lies 7 meV per atom below the end members in this structure, from which the mixing energy is taken.", "The cell's spins were started in the antiferromagnetic order that was found for CaV2O4, with its ions' orbitals filled as in the end members. No other start was tried, so a lower state may exist, and a real alloy's spins may be disordered. The mixing energy is taken from each end member's own lowest state, which for CaAl2O4 has no moments.", "The cell's net moment of 0.07 μB per atom doesn't count as a value, since it depends on how this one arrangement shares the atoms between the two directions of spin.", "The structure is the supercell's average, in CaV2O4's symmetry, and the atoms lie up to 0.11 Å from its sites. A learned potential took the relaxation's first steps, and DFT finished it."]}, "run_times": {"this_property": ["The learned potential PET-OMat, first guess at the structure, which DFT may not use (28 atoms): 9 s on 4 vCPUs (Intel Xeon).", "r²SCAN+U single point, 123 runs (spin-polarised): from 12 s (28 atoms, 32 k-points) to 2.2 min (28 atoms, 56 k-points, light settings) on 16 vCPUs (AMD EPYC), summing to 84 min.", "r²SCAN+U single point, 7 runs (28 atoms): from 11 s (56 k-points, light settings) to 5.2 min (128 k-points, spin-polarised) on 4 vCPUs, summing to 11 min.", "r²SCAN+U single point, 4 runs (spin-polarised): from 4 s (28 atoms, 40 k-points) to 5 s (56 atoms, 72 k-points) on one H100 GPU, summing to 19 s.", "r²SCAN+U search for the lowest filling of the orbitals, 4 runs (spin-polarised, light settings): from 99 s (56 atoms, 4 k-points) to 5.2 min (28 atoms, 10 k-points) on 4 vCPUs, summing to 14 min.", "r²SCAN+U relaxation, 15 runs (spin-polarised): from 25 s (28 atoms, 144 k-points, 2 steps) to 2.9 min (56 atoms, 45 k-points, 9 steps) on 16 vCPUs, summing to 23 min.", "r²SCAN+U relaxation, 2 runs (spin-polarised): 2.5 min (56 atoms, 16 k-points, 10 steps) and 3.4 min (28 atoms, 40 k-points, 9 steps) on 4 vCPUs.", "r²SCAN+U single point, 2 runs (28 atoms, 56 k-points, spin-polarised, light settings): 64 to 85 s each on 16 vCPUs (AMD EPYC).", "r²SCAN+U single point with band energies, 3 runs (56 atoms, 72 k-points, spin-polarised): from 70 s (bands at 19 k-points) to 2.2 min (bands at 69 k-points) on 16 vCPUs (AMD EPYC), summing to 5.0 min.", "The learned potential PET-MAD, first guess at the structure, which DFT may not use (56 atoms): 30 s on 4 vCPUs (AMD EPYC).", "r²SCAN single point, 4 runs: from 10 s (28 atoms, 162 k-points) to 17 s (56 atoms, 24 k-points, spin-polarised) on 16 vCPUs (AMD EPYC), summing to 59 s.", "r²SCAN relaxation, 3 runs (56 atoms): from 10 s (12 k-points, 2 steps) to 21 s (24 k-points, 7 steps) on 16 vCPUs (AMD EPYC), summing to 46 s.", "r²SCAN single point with band energies, 2 runs (28 atoms, 162 k-points): 9 s (bands at 4 k-points) and 15 s (bands at 78 k-points) on 16 vCPUs (AMD EPYC).", "The learned potential PET-OMat, relaxations of the shaken end members, with the choice of their supercell (56 atoms): 62 s on 4 vCPUs (AMD EPYC).", "icet and the learned potential PET-OMat, search for a special quasirandom structure, and its relaxation to start DFT from (56 atoms): 50 s on 4 vCPUs (AMD EPYC).", "r²SCAN+U relaxation (56 atoms, 18 k-points, spin-polarised, 7 steps): 2.1 min on 16 vCPUs (AMD EPYC).", "r²SCAN+U single point (56 atoms, 64 k-points, spin-polarised): 2.8 min on 16 vCPUs (AMD EPYC).", "r²SCAN+U single point with band energies, 3 runs (56 atoms, 64 k-points, spin-polarised): from 3.2 min (bands at 15 k-points) to 4.4 min (bands at 94 k-points) on 16 vCPUs (AMD EPYC), summing to 12 min.", "HSE06 single point with band energies (56 atoms, 12 k-points, bands at 4 k-points, spin-polarised): 3.5 min on 32 vCPUs (AMD EPYC).", "Together these used 39 vCPU-hours and 19 s of an H100.", "Its runs, timed or not, include those on its pure end members."]}}